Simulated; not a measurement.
{"property": "core-level binding energies and their shifts (XPS)", "surface": "dried amorphous SiO₂, with strained, exposed Si and 1.4 free OH per nm²", "species": "SiCl4 (silicon tetrachloride), after a reaction on the surface. It is split into Cl3Si (bonded to the surface's O) and Cl (bonded to the surface's Si). Within the adsorbate 1 Si–Cl bond opened. Within the slab 1 Si–O bond opened.", "series": ["Core levels of the products of the adsorption of the chlorosilanes on dried amorphous SiO₂, with strained, exposed Si and 1.4 free OH per nm², changing the number of Cl", "Core levels of the products of the adsorption of the methylchlorosilanes on dried amorphous SiO₂, with strained, exposed Si and 1.4 free OH per nm², changing the number of Cl", "Core levels of the products of the adsorption of the compounds SiX4 on dried amorphous SiO₂, with strained, exposed Si and 1.4 free OH per nm², changing the ligands", "Core levels of the products of the adsorption of the compounds MCl4 on dried amorphous SiO₂, with strained, exposed Si and 1.4 free OH per nm², changing the central atom M", "Core levels of the products of the adsorption of SiCl4 on amorphous SiO₂, changing how the surface is ended"], "slab": "The slab was cut from a glass that the learned potential PET-MAD-S 1.6 quenched from the melt, and that r²SCAN+rVV10 relaxed to zero stress. Its lower part is held, and the cut bonds there are capped with H or OH. That potential chose which silanols to condense, and annealed the top, and r²SCAN+rVV10 then chose among several forms. Here its cell has 58 O, 30 Si, 8 H and 4 Cl in all, on 1.45 nm², which makes 0.69 of the added species per nm². This is one patch of 1.5 nm² of one glass, whose sites differ from each other and from other patches'. It has strained small rings, and hollows about 5 Å deep. Its two silanols are a vicinal pair, with no hydrogen bond. One top Si is strongly flattened, and may be unusually reactive. The clean face is metastable, as a rearranged form of a slab of 95 atoms lies about 2.4 eV lower in r²SCAN+rVV10.", "definition": "A binding energy is the energy that takes one electron out of that atom's core shell, with the other electrons relaxed and the nuclei held, as in the main line of an X-ray photoelectron spectrum (XPS). It counts from the clean face's vacuum level, with the substrate's own lines held where they are on the clean face, as spectra are aligned in practice. A measured spectrum counts from the sample's Fermi level, and so lies several eV lower, so it's the distances between the lines here, the substrate's included, that compare with one. A shift is this line less the other, so that a positive one is a higher binding energy. Its initial-state part is the change in the depth of the shell's Kohn–Sham level without a hole, and its final-state part is the rest, which is negative where the hole is better screened. Satellites, multiplets and vibrations are left out.", "method": "Plane-wave PAW DFT in VASP 6.6.1, in r²SCAN, HSE06 and PBEsol, all on that one structure, with a cutoff of 450 eV, real-space projectors, Gaussian smearing of 0.05 eV, the Γ point, and the Coulomb kernel cut off across the vacuum. The PAW files are O, Si_GW, H and Cl_GW. Each energy is the difference of two self-consistent total energies, with and without the hole (ΔSCF). The hole is spherical and has no spin, and the rest of the core is frozen. The runs have no spin. The electron leaves the slab. Our own classical correction turns the thin slab, with a hole in every cell, into a thick solid with one hole. It treats the hole as a charge in a layered dielectric (after Komsa and Pasquarello, Phys. Rev. Lett. 110, 095505, 2013), whose permittivity is the slab's own answer to a field in r²SCAN. With a hole the bands' fillings are held, with few or no empty bands, so VASP's warnings of too few bands and of their order are expected. The energy is minimised until a step gains under 3 meV, or for at most 16 steps (twice, if those still gain over 30), in PBEsol from the ground state's orbitals, and then in each other functional from the last one's. That aims at the state which grows out of the ground state, though where the hole pulls an empty level down, electrons can drift into it. Charges are Bader's, from critic2, and count the hole's own. They're only a rough guide to a shift, since a hole makes its atom's basin swell, and the border between two atoms of one element moves easily. So a species' gain of Bader electrons overstates what the hole draws from the slab, most of all where its atom is bonded to the surface. A bond here is a distance within about 0.4 Å of the sum of two covalent radii.", "scale": "The calculation gives only differences, so each functional is made to match one measured line of each element, which no shift depends on: Si 2p3/2 at 107.1 eV in SiH4 gas (our estimate from the 107.3 eV that Ozaki et al., 2016 give for Si 2p, which we take for the doublet's centre); Cl 2p3/2 at 207.39 eV in HCl gas (as given by Beach, 1985); O 1s at 539.9 eV in H2O gas (as given by Ozaki et al., 2016).", "known_errors": "Our lab check was on OH, water and small molecules on oxides, half of them on TiO₂. r²SCAN missed 14 measured shifts between two lines of one element in one sample by 0.30 eV on average, or 11% of their mean size (HSE06 by 0.31 eV and PBEsol by 0.29 eV), and by 1.1 at most, and had the right sign in 14 of the 14 of 0.2 eV or more. It missed 4 distances between lines of unlike elements by 0.34 eV on average, or 0.16% (HSE06 by 0.26 eV and PBEsol by 0.53 eV), and by 0.5 at most. That met our own marks. It had no case like this one, with such a species on this sort of substrate, so these values' errors may be larger. On the molecules by which we chose the PAW files, r²SCAN's shifts differed on average from those of all-electron PySCF, whose whole core relaxes, by 0.18 eV for Si (7%; 6 molecules; 0.11 eV in the final-state part alone), 0.09 eV for Cl (3%; 7 molecules; 0.03 eV in the final-state part alone) and 0.03 eV for O (2%; 8 molecules; 0.05 eV in the final-state part alone). In tests on a few insulators and semiconductors, a line moved by 0.03 eV on average and 0.16 at most with the holes twice as far apart, at the same coverage (21 holes, in PBEsol); by 0.03 eV on average and 0.10 at most with a thicker slab (9 holes, in PBEsol); by 0.01 eV on average and 0.08 at most with a finer k-mesh (15 holes, in PBEsol); by 0.03 eV on average and 0.13 at most with a cutoff of 600 eV and exact projectors (9 holes, in r²SCAN). Between our thin slabs of one compound, the distance of the substrate's own lines from each other varies by up to about 0.4 eV (0.7 in SrTiO₃). No shift of a surface species from a free molecule was checked against measurements, and such a one also has the error of the face's vacuum level. The lines are for this coverage, and include the field of the species in the other cells. In three PBEsol tests outside metals, a quarter of the coverage moved a line by 0.14 to 0.37 eV, or 14 to 27% of the species' change to the vacuum level. A line also depends on its structure: bonds 0.02 Å shorter moved one molecule's Hf 4f by 0.22 eV.", "substrate": {"about": "Its own lines are of a hole on one atom near the clean slab's middle, which is only 5 Å under its outermost atoms, moved by their initial-state shifts to the mean of that element's atoms there.", "binding_energy_eV": {"Si 2p3/2": {"r²SCAN": 108.81, "HSE06": 108.85, "PBEsol": 108.57}, "O 1s": {"r²SCAN": 538.17, "HSE06": 538.16, "PBEsol": 538.18}}, "standard_deviation_of_those_atoms'_levels_in_r²SCAN_eV": {"Si": 0.18, "O": 0.16}, "electronic_permittivity_in_the_slab's_middle_in_r²SCAN": 2.3, "change_of_the_vacuum_level_from_the_clean_face's_in_r²SCAN_eV": 0.06}, "lines": [{"line": "Si 2p3/2", "atom": "Si1", "which_is": "Si in Cl3Si, bonded to 3 Cl, and to O of the surface", "atoms_like_it_with_itself": 1, "bond_lengths_ang": {"Cl": [2.02, 2.03, 2.03], "surface O": [1.6]}, "height_over_the_clean_face's_outermost_heavy_atom_ang": 0.5, "binding_energy_eV": {"r²SCAN": 109.46, "HSE06": 109.53, "PBEsol": 109.2}, "shifts": [{"from": "the substrate's own line", "eV": {"r²SCAN": 0.65, "HSE06": 0.68, "PBEsol": 0.63}, "initial-state_part_in_r²SCAN_eV": 0.98, "final-state_part_in_r²SCAN_eV": -0.33}, {"from": "free SiCl4's Si bonded to 4 Cl", "eV": {"r²SCAN": -0.74, "HSE06": -0.75, "PBEsol": -0.78}, "initial-state_part_in_r²SCAN_eV": -0.19, "final-state_part_in_r²SCAN_eV": -0.55}], "in_r²SCAN": {"bader_charge_without_and_with_the_hole_e": [3.0, 2.68], "species'_gain_of_bader_electrons_with_the_hole": 0.23, "correction_for_the_hole's_images_already_included_eV": 2.38}}, {"line": "Cl 2p3/2", "atom": "Cl2", "which_is": "Cl, bonded to Si of the surface", "atoms_like_it_with_itself": 1, "bond_lengths_ang": {"surface Si": [2.03]}, "height_over_the_clean_face's_outermost_heavy_atom_ang": 0.3, "binding_energy_eV": {"r²SCAN": 205.98, "HSE06": 205.99, "PBEsol": 205.95}, "shifts": [{"from": "free SiCl4's Cl bonded to Si", "eV": {"r²SCAN": -0.74, "HSE06": -0.73, "PBEsol": -0.75}, "initial-state_part_in_r²SCAN_eV": -0.14, "final-state_part_in_r²SCAN_eV": -0.6}], "in_r²SCAN": {"bader_charge_without_and_with_the_hole_e": [-0.76, 0.05], "species'_gain_of_bader_electrons_with_the_hole": 0.18, "correction_for_the_hole's_images_already_included_eV": 2.29}}, {"line": "Cl 2p3/2", "atom": "Cl3", "which_is": "Cl in Cl3Si, bonded to Si", "atoms_like_it_with_itself": 3, "bond_lengths_ang": {"Si": [2.03]}, "hydrogen_bonds": ["accepted from O, 2.53 Å from the H"], "height_over_the_clean_face's_outermost_heavy_atom_ang": 1.2, "binding_energy_eV": {"r²SCAN": 206.16, "HSE06": 206.17, "PBEsol": 206.12}, "shifts": [{"from": "free SiCl4's Cl bonded to Si", "eV": {"r²SCAN": -0.56, "HSE06": -0.55, "PBEsol": -0.58}, "initial-state_part_in_r²SCAN_eV": 0.11, "final-state_part_in_r²SCAN_eV": -0.67}], "in_r²SCAN": {"bader_charge_without_and_with_the_hole_e": [-0.73, 0.04], "species'_gain_of_bader_electrons_with_the_hole": 0.1, "range_of_the_like_atoms'_initial-state_shifts_from_this_one_eV": [-0.06, 0.02], "correction_for_the_hole's_images_already_included_eV": 2.42}}, {"line": "Si 2p3/2", "atom": "Si4", "which_is": "surface Si bonded to 3 O, and to Cl of the species", "atoms_like_it_with_itself": 1, "bond_lengths_ang": {"O": [1.61, 1.61, 1.62], "species Cl": [2.03]}, "height_over_the_clean_face's_outermost_heavy_atom_ang": -1.5, "binding_energy_eV": {"r²SCAN": 109.13, "HSE06": 109.18, "PBEsol": 108.88}, "shifts": [{"from": "the substrate's own line", "eV": {"r²SCAN": 0.32, "HSE06": 0.33, "PBEsol": 0.31}, "initial-state_part_in_r²SCAN_eV": 0.42, "final-state_part_in_r²SCAN_eV": -0.1}], "in_r²SCAN": {"bader_charge_without_and_with_the_hole_e": [3.17, 3.25], "correction_for_the_hole's_images_already_included_eV": 2.2}}, {"line": "O 1s", "atom": "O5", "which_is": "surface O bonded to Si, and to Si of the species", "atoms_like_it_with_itself": 1, "bond_lengths_ang": {"Si": [1.63], "species Si": [1.6]}, "height_over_the_clean_face's_outermost_heavy_atom_ang": -0.8, "binding_energy_eV": {"r²SCAN": 538.33, "HSE06": 538.3, "PBEsol": 538.32}, "shifts": [{"from": "the substrate's own line", "eV": {"r²SCAN": 0.17, "HSE06": 0.14, "PBEsol": 0.14}, "initial-state_part_in_r²SCAN_eV": 0.3, "final-state_part_in_r²SCAN_eV": -0.13}], "in_r²SCAN": {"bader_charge_without_and_with_the_hole_e": [-1.61, -0.91], "correction_for_the_hole's_images_already_included_eV": 2.28}}], "agreement_of_the_functionals": {"shifts_whose_sign_they_agree_on": 6, "shifts_whose_sign_they_disagree_on": 0, "their_mean_span": "0.03 eV, or 5% of the shifts' mean size"}, "clean_face's_top_atoms'_binding_energies_in_r²SCAN_eV": ["O bonded to H and Si, 0.3 Å deep: 538.64", "Si bonded to 4 O, 1.1 Å deep: 109.34", "O bonded to 2 Si, 1.6 Å deep: 537.91"], "structure": {"about": "In Å, with z along the outward normal. The atoms with lines are numbered, and the rest of the species and the slab's nearest atoms follow.", "cell_ang": [[12.048, 0.0, 0.0], [-0.184, 12.041, 0.0], [0.0, 0.0, 22.0]], "atoms": ["Si1 0.00 0.00 0.00", "Cl2 3.60 2.96 -0.24", "Cl3 -1.46 -1.23 0.70", "Si4 2.55 2.75 -1.97", "O5 -0.49 0.72 -1.34", "Cl 0.47 1.36 1.42", "Cl 1.62 -1.13 -0.44", "O 3.13 3.83 -3.01", "O 1.02 3.18 -1.70", "O 2.77 1.23 -2.51", "Si -1.69 1.65 -1.93", "H -0.30 -3.09 -0.56", "O -3.08 0.96 -1.45", "O -1.63 1.52 -3.58", "O -1.46 3.18 -1.36", "Si 2.84 4.27 -4.54", "Si 3.79 0.46 -3.53", "H 4.17 6.02 -0.62", "O 0.46 0.06 -4.25", "Si -0.24 4.21 -1.82", "O 4.46 -2.57 -1.10", "O 0.44 2.69 -4.47", "O 4.76 1.61 -4.10", "O -0.34 -4.04 -0.70", "O 2.23 -4.31 -1.35", "Si -0.42 1.34 -4.66", "O 2.73 2.95 -5.48"]}, "run_times": ["the ground state of a slab in VASP, in PBEsol and then r²SCAN and then HSE06, with its answer to a field (100 atoms): 872 s on 16 vCPUs (Intel Xeon).", "a core hole of a slab in VASP, in PBEsol and then r²SCAN and then HSE06, 5 runs (100 atoms): 353 to 591 s each on 16 vCPUs (AMD EPYC, Intel Xeon)."]}